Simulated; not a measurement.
{"formula": "Ca2ZnSb2", "space_group": "Cmc2_1", "property": "Seebeck coefficient against doping and temperature", "of": {"carriers": "electrons"}, "method": {"name": "Boltzmann equation at a constant relaxation time, on HSE06's bands with spin–orbit coupling, as our own script fitted them to its levels and r²SCAN's", "program": "The DFT code and BoltzTraP2 26.3.1", "known_error": "In our tests on 16 doped crystals with gaps under 1 eV in r²SCAN, it missed 66 measured coefficients by 20 μV/K in the median, and nine in ten by under 70. Our checks add no k-points between the lines that a note describes, so a value can occasionally be off by several times what they show, above all where many bands cross near an edge, as in a supercell."}, "notes": ["The undoped values hang on the gap, and the coefficient above all on the assumption that electrons and holes have the same relaxation time. At 300 K they hold only for a perfect crystal, since a real one's defects can outnumber so few carriers.", "Each mass is that of one parabolic band with as many electrons and the same conductivity or Seebeck coefficient. Those are of the electrons alone, and count the undoped crystal's own among them.", "The values without an axis are for grains of all orientations side by side.", "While one sign of carrier conducts, the coefficient depends on how the relaxation time changes with energy, and not on its length. The second set of values has scattering in proportion to the density of states, which in doped crystals missed measurements by more, nearly always falling short, and sometimes had the wrong sign.", "The highest power factor is sought among the dopings of 10¹⁷ to 10²¹ per cm³ that give the coefficient the carriers' own sign, and leave the Fermi level within 0.5 eV of the gap.", "Doping only moves the Fermi level in the static crystal's bands, which is crude at 10²¹ per cm³. Phonon drag and polarons are left out, and whether the crystal can be so doped or so heated isn't calculated.", "The remaining notes are on the crystal's structure and ground state.", "With spin–orbit coupling a gap in r²SCAN+rVV10 is usually too narrow, so it needn't be nearer the real one than the gap without."], "caution": "The crystal's structure or ground state is in some doubt; see the notes after the results.", "values": {"net_doping_per_cm3": [1e+18, 1e+19, 1e+20, 1e+21], "seebeck_coefficient_microvolt_per_K": {"300 K": [-380, -192, -57, null], "600 K": [-445, -275, -108, null], "900 K": [-178, -311, -150, null]}, "seebeck_coefficient_with_scattering_by_density_of_states_microvolt_per_K": {"300 K": [-335, -151, -32, null], "600 K": [-391, -227, -67, null], "900 K": [-144, -257, -97, null]}, "seebeck_coefficient_by_axis_microvolt_per_K": {"a": {"300 K": [-380, -192, -57, null], "600 K": [-461, -275, -108, null], "900 K": [-338, -322, -151, null]}, "b": {"300 K": [-380, -191, -56, null], "600 K": [-405, -272, -102, null], "900 K": [null, -276, -138, null]}, "c": {"300 K": [-380, -192, -58, null], "600 K": [-390, -277, -110, null], "900 K": [89, -282, -154, null]}}, "conductivity_over_relaxation_time_1e18_per_ohm_m_s": {"300 K": [0.1, 1.0, 9.2, null], "600 K": [0.1, 0.96, 8.9, null], "900 K": [0.27, 0.94, 8.5, null]}, "conductivity_over_relaxation_time_by_axis_1e18_per_ohm_m_s": {"a": {"300 K": [0.23, 2.3, 21, null], "600 K": [0.23, 2.2, 20, null], "900 K": [0.49, 2.1, 20, null]}, "b": {"300 K": [0.032, 0.31, 2.9, null], "600 K": [0.032, 0.3, 2.7, null], "900 K": [0.12, 0.29, 2.5, null]}, "c": {"300 K": [0.04, 0.39, 3.7, null], "600 K": [0.042, 0.38, 3.6, null], "900 K": [0.18, 0.39, 3.5, null]}}, "undoped_seebeck_coefficient_microvolt_per_K": {"300 K": null, "600 K": -60, "900 K": -59}, "undoped_seebeck_coefficient_with_scattering_by_density_of_states_microvolt_per_K": {"300 K": null, "600 K": null, "900 K": null}, "undoped_seebeck_coefficient_by_axis_microvolt_per_K": {"a": {"300 K": -688, "600 K": -377, "900 K": -274}, "b": {"300 K": null, "600 K": null, "900 K": 193}, "c": {"300 K": 593, "600 K": 299, "900 K": 204}}, "undoped_conductivity_over_relaxation_time_1e18_per_ohm_m_s": {"300 K": 8.8e-05, "600 K": 0.027, "900 K": 0.24}, "undoped_conductivity_over_relaxation_time_by_axis_1e18_per_ohm_m_s": {"a": {"300 K": 0.00012, "600 K": 0.042, "900 K": 0.4}, "b": {"300 K": null, "600 K": null, "900 K": 0.13}, "c": {"300 K": 8.9e-05, "600 K": 0.024, "900 K": 0.2}}, "undoped_carriers_of_each_sign_per_cm3": {"300 K": 440000000000000.0, "600 K": 1.5e+17, "900 K": 1.5e+18}, "fermi_level_above_the_conduction_band_bottom_eV": {"300 K": [-0.05, 0.02, 0.18, null], "600 K": [-0.15, -0.03, 0.16, null], "900 K": [-0.22, -0.09, 0.14, null]}, "conductivity_mass_in_electron_masses": {"300 K": [0.28, 0.28, 0.31, null], "600 K": [0.29, 0.29, 0.32, null], "900 K": [0.31, 0.31, 0.33, null]}, "seebeck_mass_in_electron_masses": {"300 K": [0.41, 0.41, 0.42, null], "600 K": [0.42, 0.42, 0.43, null], "900 K": [0.43, 0.43, 0.44, null]}, "highest_power_factor_over_relaxation_time_1e10_W_per_m_K2_s": {"300 K": 4.0, "600 K": 11, "900 K": 19}, "doping_at_that_power_factor_per_cm3": {"300 K": 2e+19, "600 K": 6e+19, "900 K": 1e+20}, "seebeck_coefficient_at_that_power_factor_microvolt_per_K": {"300 K": -134, "600 K": -138, "900 K": -135}, "gap_of_these_bands_eV": 0.49}, "structure": {"cell": {"a": 4.513, "b": 16.926, "c": 7.263}, "sites": [["Ca", "4a", 0, 0.02, 0], ["Ca", "4a", 0, 0.2028, 0.3053], ["Zn", "4a", 0, 0.4088, 0.159], ["Sb", "4a", 0, 0.1689, 0.7519], ["Sb", "4a", 0, 0.4319, 0.7804]], "relaxed_in": "r²SCAN+rVV10", "starting_structure": "a calculated one from the Open Quantum Materials Database"}, "ground_state": {"method": "r²SCAN+rVV10", "program": "dft", "energy_above_hull_meV_per_atom": 0, "magnetic_order": "none"}, "notes_on_the_results": {"notes": ["The bands are r²SCAN's, corrected by a fit to HSE06's own levels at 42 k-points. Near the edges the fit misses a point that is left out of it by about 2 meV, on average.", "The bands have a gap of 0.49 eV, against a gap of 0.32 eV in r²SCAN with spin–orbit coupling.", "Within 0.3 eV of their bottom, the conduction bands have minima at the zone-boundary point k = (0, 1, 0) (one valley). Here k is in the reciprocal axes of the conventional cell. Valleys with a barrier of under 15 meV between them count as one. Where two bands cross, the interpolation can make the crossing look like a valley.", "The sums count the calculated bands' states within 1.2 eV of the band edges, with BoltzTraP2's limit on the Fermi function's argument (fd._FD_XMAX) set to 60. For the second set, our script finds the mean squared velocity at each energy in bins of 0.005 meV, on up to eight randomly shifted k-meshes.", "BoltzTraP2 interpolated the bands from 614 k-points that symmetry leaves distinct, and misses further points near the edges by about 1 meV. The crystal's lattice planes lie up to 8.5 Å apart, so each k-point near a band edge was put on a line of 16 across the zone, at right angles to those planes. As a check, the sums were repeated with lines of half as many, and with a Fourier series that is smoother from one line to the next, each time with other random shifts. That changes the given tables of Seebeck coefficients and conductivities by 5% or less, with a coefficient's size taken as at least 86 μV/K and at most 500. Any that it changes by over 5%, or doesn't give, is null, as is an axis's coefficient wherever its conductivity is. So is any mass or power factor that rests on one, or itself changes by over 10%, or whose best doping isn't settled.", "The undoped crystal's own electrons and holes change the coefficient by 10 μV/K or more up to 10¹⁸ per cm³ at 600 K and up to 10¹⁹ at 900 K, and the second set's often at heavier doping and lower temperature too. Those values hang on the gap, and on giving electrons and holes the same relaxation time.", "A Seebeck coefficient is also null where the Fermi level would lie over 0.5 eV beyond the gap, which wasn't calculated.", "The remaining notes are on the crystal's structure and ground state.", "In r²SCAN+rVV10, a gap as narrow as this crystal's is often half the real one, or less."]}, "run_times": {"this_property": ["r²SCAN single point, 2 runs (10 atoms): 13 s (40 k-points) and 23 s (160 k-points) on 4 vCPUs (AMD EPYC).", "r²SCAN single point with band energies (10 atoms, 120 k-points, bands at 83 k-points): 15 s on 16 vCPUs (AMD EPYC).", "r²SCAN single point with band energies, 3 runs (10 atoms, 120 k-points): from 19 s (bands at 8 k-points) to 22 s (bands at 16 k-points) on 4 vCPUs (AMD EPYC), summing to 61 s.", "r²SCAN+SOC single point with band energies, 6 runs (10 atoms, 80 k-points): from 25 s (bands at 12 k-points) to 1.8 min (bands at 103 k-points) on 16 vCPUs (Intel Xeon), summing to 6.6 min.", "Gaussian-process model of a hybrid's correction to the bands, 3 runs: 1 s each on 4 vCPUs (AMD EPYC), summing to 3 s.", "HSE06+SOC single point with band energies, 4 runs (10 atoms, 36 k-points, light settings): from 3.1 min to 3.7 min (both of those: bands at 6 k-points) on 32 vCPUs (Intel Xeon), summing to 14 min.", "r²SCAN+SOC single point with band energies, 4 runs (10 atoms, 80 k-points, bands at 89 k-points): 2.0 to 3.2 min each on 16 vCPUs (Intel Xeon), summing to 9.7 min.", "BoltzTraP2, band interpolation and Boltzmann transport, 3 runs (10 atoms, 14 bands): from 22 s to 37 s (both of those: 614 irreducible k-points) on 4 vCPUs (AMD EPYC), summing to 94 s.", "BoltzTraP2, band interpolation and search for valleys (10 atoms, 14 bands, 264 irreducible k-points): 10 s on 4 vCPUs (AMD EPYC).", "Together these used 12 vCPU-hours."]}}